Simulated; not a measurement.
{"formula": "Cs3TlCr2Br9", "space_group": "P-3m1", "property": "magnetic ordering temperature, exchange couplings and magnons", "method": {"name": "r²SCAN linear response, with a classical Monte Carlo", "program": "The DFT code and UppASD 6.0.2"}, "notes": ["These values belong to the calculated collinear order, which may well not be the real one, and another order would have others.", "The spins are turned slightly, with all the electrons free to relax, and the energy is mapped on E = −Σ J e·e over pairs of unit vectors, so a positive J favours parallel spins.", "The response leaves out the U with which the crystal was relaxed.", "The model leaves out anisotropy, which can hold a collinear order against a small gain.", "The Curie–Weiss temperature is much rougher than an ordering temperature, and can have the wrong sign where couplings compete.", "A coupling's neighbours are the number of such pairs that an atom of its first site has, on average.", "The values leave out spin–orbit coupling.", "The remaining notes are on the crystal's structure and ground state.", "r²SCAN+U+rVV10 can choose the wrong magnetic order, or give one to a crystal that really has none."], "caution": "Some of these results are doubtful; see the notes after them.", "values": {"neel_temperature_K": null, "mean_field_temperature_K": null, "curie_weiss_temperature_K": 281, "model_keeps_the_order": false, "magnon_bandwidth_meV": null, "mean_spins_with_what_they_induce_μB": {"Cr": 3.51}, "chief_couplings": [{"pair": "Cr–Cr", "distance_Å": 5.34, "neighbours": 2, "spins": "parallel", "J_meV": 30.5}, {"pair": "Cr–Cr", "distance_Å": 5.34, "neighbours": 1, "spins": "opposed", "J_meV": 3.1}, {"pair": "Cr–Cr", "distance_Å": 7.69, "neighbours": 6, "spins": "67% opposed", "J_meV": -0.5}, {"pair": "Cr–Cr", "distance_Å": 8.04, "neighbours": 1, "spins": "parallel", "J_meV": 3.0}, {"pair": "Cr–Cr", "distance_Å": 8.04, "neighbours": 2, "spins": "opposed", "J_meV": -0.7}, {"pair": "Cr–Cr", "distance_Å": 11.13, "neighbours": 2, "spins": "parallel", "J_meV": 4.6}, {"pair": "Cr–Cr", "distance_Å": 11.13, "neighbours": 1, "spins": "parallel", "J_meV": -1.3}]}, "structure": {"cell": {"a": 7.689, "c": 9.673}, "sites": [["Cs", "1a", 0, 0, 0], ["Cs", "2d", "1/3", "2/3", 0.3349], ["Tl", "1b", 0, 0, 0.5], ["Cr", "2d", "1/3", "2/3", 0.8468], ["Br", "3e", 0.5, 0, 0], ["Br", "6i", 0.1785, 0.8215, 0.6952]], "relaxed_in": "r²SCAN+U+rVV10 (U = 1 eV on Cr)", "starting_structure": "a calculated one from the Alexandria database"}, "ground_state": {"method": "r²SCAN+U+rVV10", "program": "dft", "energy_above_hull_meV_per_atom": 45, "magnetic_order": "antiferromagnetic"}, "notes_on_the_results": {"notes": ["An oxide or a halide without a gap is often a false metal, whose couplings can be far from the real crystal's.", "In this calculation it is a metal.", "All of one atom's couplings add up to: Cr +74.1 meV. In such a sum each counts as positive where it favours this order. The model fades them out between 12 and 24 Å, and each sum is of the faded ones, though the chief couplings are given whole. Pairs that the crystal's symmetry relates have different couplings in this order, which no Heisenberg model on a rigid lattice would give. One cause may be that the order strains the cell, so that the pairs' lengths differ from those listed by up to 0.08 Å. The couplings are therefore averaged, and then add up to: Cr +30.7 meV. In the model, parallel spins lie 21 meV per spin below this order, with the structure held.", "Cooled in UppASD, the model ends in another collinear order, 21 meV per spin below this order. That gain is 57.7% of the cooled state's energy. In that state the Cr–Cr pairs at 5.34 Å that are opposed in this order have a mean cosine of +1.00, and the Cr–Cr pairs at 7.69 Å that are opposed in this order have a mean cosine of +1.00. That is for the averaged couplings. With those that were calculated, a small turn lowers this order's energy.", "In a classical Monte Carlo (UppASD) the cooled state orders at 184 K, against 281 K in mean field. Since that state isn't the collinear order that was calculated, neither of its temperatures is given as a value. Couplings from small turns may not hold so far from the calculated order, so they suggest only that turning some spins would lower it.", "The response is on a k-mesh of 108 points, with a smearing of 0.1 eV.", "A metal's distant couplings converge slowly. In our test on 142 metals of up to 16 atoms, by the force theorem, a k-mesh 1.5 times as fine, with the couplings faded out by 36 Å, changed the mean-field temperature by a median 1%. It changed those stiffnesses and magnon speeds that we would give as values by a median 3%, and one in ten by over 14%, and it reversed the order's stability against small turns in 9 of the metals.", "The remaining notes are on the crystal's structure and ground state.", "In its magnetic order, a distortion strains the crystal by up to 0.9% and shifts atoms by up to 0.03 Å, which is averaged out in the structure that is given.", "The ground state's Fermi level lies about 0.6 eV above a gap of about 0.8 eV, with 2 electrons between them for every 30 atoms.", "The crystal comes out as a metal with its U, which suits insulators: a U favours moments, and an order of charges or orbitals that would open a gap can be missed."]}, "run_times": {"this_property": ["r²SCAN single point (30 atoms, 24 k-points, spin-polarised, light settings): 54 s on 16 vCPUs (Intel Xeon).", "r²SCAN single point with exchange couplings (30 atoms, 108 k-points, spin-polarised): 13 min on 16 vCPUs (Intel Xeon).", "UppASD, classical Heisenberg Monte Carlo temperature scan with the model's ground state (4 spins and 480 couplings per cell, supercells of some thousands of spins): 2.8 min on 2 vCPUs (AMD EPYC).", "Together these used 3.9 vCPU-hours."]}}